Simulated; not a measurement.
{"formula": "TlCeCr2O8", "space_group": "C2/m", "property": "relaxed structure and formation energy", "method": {"name": "r²SCAN+U (U = 1 eV on Ce and 1 eV on Cr)", "program": "dft", "known_error": "On oxides and halides of Ce and uranium in our tests, it missed measured formation enthalpies by 0.04 eV per atom on average."}, "notes": ["A learned potential took the relaxation's first steps, and DFT finished it. No distortion of lower symmetry was looked for, except any that an order of spins or orbitals brings, so the crystal may be unstable against one.", "The values with spin–orbit coupling rest on a further run, with no atom moved and the spins started along c. All the others leave it out.", "The hull is built from a list of measured and predicted phases of these elements, in the same method. Most of those were relaxed by a learned potential and then loosely by DFT, which in a few left the potential's cell as it was.", "The energies of the metals with a U, and of O₂, F₂ and Cl₂, each have a shift that is fitted to measured formation enthalpies.", "A label such as O1 counts that element's sites, in the structure's order.", "Through its 6 O, Tl shares edges with 2 Ce, and corners with 6 Cr. Through its 6 O, Ce shares edges with 2 Tl, and corners with 6 Cr. Through its 4 O, Cr shares corners with 3 Tl and 3 Ce.", "The formation energy is relative to hcp Tl, Ce's fitted energy, Cr's fitted energy and O₂'s fitted energy.", "Our list of phases has no other structure of this formula, so none was compared.", "The electrons with a U may settle in several states, and this is the lowest that a search found in this cell. The moment on Ce is the spin alone, without the orbital moment, which opposes the spin and is usually larger.", "The formation energy isn't corrected for spin–orbit coupling.", "In our tests on UO₂, CeO₂ and CeF₃, the gap in r²SCAN+U was about 1 to 3 eV too narrow (against the measured gaps in Chen and Kaltsoyannis, J. Phys. Chem. C 126, 11426, 2022; Lukens et al., Chemical Science, 2023; and Itoh et al., Journal of Luminescence, 2009).", "r²SCAN+U can choose the wrong magnetic order, or give one to a crystal that really has none."], "caution": "Some of these results are doubtful; see the notes after them.", "values": {"formation_energy_eV_per_atom": -2.12, "energy_above_hull_meV_per_atom": 67, "band_gap_eV": 0.27, "gap_is_direct": true, "least_direct_gap_eV": 0.27, "density_g_per_cm3": 4.37, "volume_Å3_per_atom": 18.26, "magnetic_order": "ferromagnetic", "kind_of_order_is_decided_in_this_method": false, "net_moment_μB_per_formula_unit": 1.0, "band_gap_with_spin_orbit_eV": 0.22, "dimensions_of_bonding": 3, "is_polar": false, "nearest_neighbours_Å": {"Cr–O": 1.6, "Ce–O": 2.38, "Tl–O": 2.85}, "neighbours": {"Tl": "6 O (4 at 2.85 and 2 at 2.94 Å) [4 more O at 3.49 Å]", "Ce": "6 O (2 at 2.38 and 4 at 2.39 Å) [CeO₆ octahedron, angles 82 to 98°]", "Cr": "4 O (1 at 1.60, 1 at 1.65 and 2 at 1.66 Å) [CrO₄ tetrahedron]", "O1": "1 Cr at 1.65 Å and 1 Ce at 2.38 Å", "O2": "1 Cr at 1.60 Å and 1 Tl at 2.94 Å (Cr–O–Tl 137°)", "O3": "1 Cr at 1.66 Å, 1 Ce at 2.39 Å and 1 Tl at 2.85 Å"}, "shortest_distances_of_other_pairs_Å": {"Ce–Cr": 3.67, "Tl–Cr": 3.82}, "lowest_mixture_of_other_formulas": [{"formula": "TlCr3O8", "space_group": "C2/m", "share_of_atoms": 0.5, "formation_energy_eV_per_atom": -1.77, "structure_is_from": "the Materials Project"}, {"formula": "CeO2", "space_group": "Fm-3m", "share_of_atoms": 0.25, "formation_energy_eV_per_atom": -3.768, "structure_is_from": "the Materials Project"}, {"formula": "TlCrO4", "space_group": "Pnma", "share_of_atoms": 0.25, "formation_energy_eV_per_atom": -1.44, "structure_is_from": "the Materials Project"}], "energy_above_that_mixture_meV_per_atom": 67}, "structure": {"cell": {"a": 8.95, "b": 5.873, "c": 8.352, "beta": 93.43}, "sites": [["Tl", "2a", 0, 0, 0], ["Ce", "2c", 0, 0, 0.5], ["Cr", "4i", 0.3853, 0, 0.7267], ["O", "4i", 0.2609, 0, 0.5732], ["O", "4i", 0.3076, 0, 0.894], ["O", "8j", 0.0104, 0.2673, 0.2856]], "relaxed_in": "r²SCAN+U (U = 1 eV on Ce and 1 eV on Cr)", "before_relaxation": {"source": "a calculated one from the Alexandria database", "space_group": "C2/m", "cell": {"a": 9.591, "b": 5.922, "c": 8.251, "beta": 91.46}, "sites": [["Tl", "2a", 0, 0, 0], ["Ce", "2c", 0, 0, 0.5], ["Cr", "4i", 0.3586, 0, 0.7289], ["O", "4i", 0.2203, 0, 0.5953], ["O", "4i", 0.3017, 0, 0.9128], ["O", "8j", 0.044, 0.2633, 0.3041]]}}, "notes_on_the_results": {"notes": ["The crystal's relaxation moved far from the starting structure.", "The magnetic order is undecided, since the lowest states are too close to rank with confidence.", "The magnetic order is in doubt, since the runs that ranked the orders may have filled the orbitals differently.", "Occupations of the f and d shells' natural orbitals, out of 1 for each spin, with U = 1 eV on Ce and 1 eV on Cr: Ce, majority 1.00, 0.04, 0.03 × 2, 0.01 × 3 and minority 0.03 × 2, 0.02, 0.01 × 3, 0.00; Cr, 0.45, 0.44 × 2, 0.42, 0.41 in both spins.", "The band gap is direct, at the zone-boundary point k = (0, 0, 0.5). Both edges of the gap belong to the majority spin. The valence bands are as high at the zone-boundary point k = (1, 0, −0.5), to within 0.01 eV. Here k is in the reciprocal axes of the conventional cell.", "Spin–orbit coupling changes the gap by at most a third, and on average narrows the direct gaps by under a third of the least one, so the bands are taken not to be inverted by it."]}, "run_times": {"relaxation_and_ground_state": ["The learned potential PET-OMat, first guess at the structure, which DFT may not use (12 atoms): 6 s on 4 vCPUs (AMD EPYC).", "r²SCAN+U single point, 9 runs (12 atoms): from 22 s (32 k-points, spin-polarised, light settings) to 5.3 min (48 k-points, spin-polarised) on 4 vCPUs (Intel Xeon), summing to 20 min.", "r²SCAN+U single point, 26 runs: from 14 s (12 atoms, 80 k-points, spin-polarised, light settings) to 29 min (24 atoms, 112 k-points, spin-polarised) on 16 vCPUs (Intel Xeon), summing to 1.7 h.", "r²SCAN+U search for the lowest filling of the orbitals, 2 runs (12 atoms, spin-polarised, light settings): 89 s (12 k-points) and 7.0 min (16 k-points) on 4 vCPUs (Intel Xeon).", "r²SCAN+U relaxation, 7 runs: from 94 s (12 atoms, 196 k-points, 6 steps) to 79 min (24 atoms, 96 k-points, spin-polarised, 27 steps) on 16 vCPUs (Intel Xeon), summing to 2.0 h.", "r²SCAN+U relaxation, 9 runs (spin-polarised, 2 steps): from 4.0 min (24 atoms, 45 k-points) to 19 min (24 atoms, 128 k-points) on 32 vCPUs (Intel Xeon), summing to 82 min.", "r²SCAN+U relaxation, with its SCF unconverged, 9 runs: from 43 s (12 atoms, 90 k-points) to 12 min (24 atoms, 128 k-points, spin-polarised) on 16 vCPUs (Intel Xeon), summing to 45 min.", "r²SCAN+U single point with band energies, 4 runs (12 atoms, spin-polarised): from 21 s (60 k-points, bands at 16 k-points) to 90 s (256 k-points, bands at 304 k-points) on 16 vCPUs (Intel Xeon), summing to 3.5 min.", "r²SCAN+U+SOC single point with band energies, 2 runs (12 atoms, 60 k-points): 96 s (bands at 16 k-points) and 4.4 min (with a search for the band edges over many further k-points) on 16 vCPUs (Intel Xeon).", "Together these used 120 vCPU-hours."]}}